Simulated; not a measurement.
{"formula": "SrIrPdGe2", "space_group": "P4/nmm", "property": "Bader charges", "method": {"name": "r²SCAN, with Bader's analysis of the density", "program": "our DFT code", "known_error": "In our tests on over 100 crystals, our DFT code's and VASP's mean charges of an element differed by 0.01 e in the median, and by about 0.3 e at most, in perchlorates, where our DFT code's match a calculation with all the electrons."}, "notes": ["Sites are numbered by element in the order of the structure's list, and are given only where an element's atoms differ by 0.05 e or more.", "A Bader charge is not an oxidation state: in a salt it's usually smaller, and in an alloy it also counts how the atoms share the space.", "Our own script averages the atoms' charges, and gives any maximum of the density on a bond between two like atoms of a non-metal or metalloid to those atoms.", "Electrons between the atoms, as in an electride, count as an atom's unless the density has a maximum there.", "The values leave out spin–orbit coupling."], "structure": {"origin_choice": 2, "cell": {"a": 4.442, "c": 9.8}, "sites": [["Sr", "2c", 0.25, 0.25, 0.2519], ["Ir", "2c", 0.25, 0.25, 0.623], ["Pd", "2a", 0.75, 0.25, 0], ["Ge", "2b", 0.75, 0.25, 0.5], ["Ge", "2c", 0.25, 0.25, 0.8723]], "relaxed_in": "r²SCAN", "starting_structure": "a calculated one from the Open Quantum Materials Database"}, "values": {"mean_charges_e": {"Sr": 1.41, "Ir": -1.19, "Pd": -0.57, "Ge": 0.17}, "charges_of_unlike_sites_e": {"Ge1": 0.27, "Ge2": 0.08}, "mean_basin_volumes_Å3": {"Sr": 17.4, "Ir": 24.7, "Pd": 20.6, "Ge": 17.0}}, "ground_state": {"method": "r²SCAN", "program": "our DFT code", "energy_above_hull_meV_per_atom": 38, "magnetic_order": "none"}, "run_times": {"this_property": ["Our DFT code, r²SCAN single point with Bader charges (10 atoms, 486 k-points): 31 s on 4 vCPUs (AMD EPYC)."]}}